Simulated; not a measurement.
{"material": "amorphous SiO₂/largely crystalline HfO₂ with an oxide layer of 75% Nb and 25% Ba", "family": "dipole layers between amorphous silica and largely crystalline hafnia", "design": {"dopant": "Nb", "codopant": "Ba", "share": 25}, "added_cations_1e14_per_cm2": {"Ba": 1.81, "Nb": 5.44}, "method": "Learned potentials made this structure. NEP89 quenched the two films, and PET-MAD relaxed them, and then, with every mass set to 25 u, melted the middle of the stack at 5000 K, held it at 3200 K for 4.5 ps, cooled it to 1400 K in 9 ps and then to 100 K, and relaxed it. r²SCAN at 500 eV (PAW, Γ point, dipole correction) then relaxed it for up to 12 steps, towards 0.12 eV/Å. Atoms tagged 0 stayed where the potentials put them, and those tagged 2 moved as one body. The undoped stacks' and crystalline oxides' values were calculated beforehand in the DFT code, with the same PAW files. A threshold shift is the vacuum step of a blank, which is the same stack with a layer of HfO₂, less this stack's.", "check_against_measurements": "This method missed its check: for six elements, differences between mean shifts were 0.32 V off, where 0.25 was allowed and predicting no change gives 0.44. That supports a large change's direction, and not its size. The other quantities are unchecked. No measured shift was compared for Ba. No measured shift was compared for Nb.", "limits": "There is no silicon channel, gate metal or fixed charge, and the layer was put at the interface by hand. The potentials have no explicit long-range electrostatics. PET-MAD's energies favour large dipoles more than r²SCAN's do, so it probably exaggerates differences between layers. The slab's free faces can set its gap. The melt's height is fixed by an assumed volume for each oxide, which the added thickness mostly repeats.", "note": "This is one small glass. Its step scatters from glass to glass by 0.6 to 1.2 V, depending on the layer, so only the mean of many is a prediction. A state's shares are as the DFT code divides it among the atoms, and another division would give other shares.", "zero_of_the_shifts": "The blank only adds HfO₂ to HfO₂, which should shift nothing, yet its vacuum step lies 0.26 ± 0.05 V from that of the stack with no layer, for an unknown cause. So the zero of these shifts is unsure by about that much, and those from the blank were mostly more negative than the measured ones.", "threshold_shift_of_all_cells_V": {"mean": -0.672, "standard_error": 0.066, "cells": 127, "mean_from_the_stack_with_no_layer": -0.406}, "r2SCAN": {"vacuum_step_hafnia_less_silica_eV": -0.354, "slab_gap_eV": 3.466, "highest_filled_state_shares": {"O": 0.96, "Si": 0.0, "Hf": 0.02, "Nb": 0.02, "Ba": 0.0}, "lowest_empty_state_shares": {"O": 0.3, "Si": 0.01, "Hf": 0.02, "Nb": 0.67, "Ba": 0.0}, "threshold_shift_V": -1.436, "largest_force_left_eV_per_angstrom": 0.063, "dopants": {"Ba": {"effective_coordination_number": 4.75, "oxygen_bond_angstrom": 2.735, "share_of_its_oxygens_on_Si": 0.4, "share_of_its_oxygens_on_Hf": 0.3}, "Nb": {"effective_coordination_number": 4.88, "oxygen_bond_angstrom": 1.943, "share_of_its_oxygens_on_Si": 0.15, "share_of_its_oxygens_on_Hf": 0.58}}, "Si_O_Si_bridges": 45, "oxygens_on_one_Si": 6, "O_O_bonds": 0}, "structure_from_the_learned_potentials": {"cell_angstrom": [10.5, 10.5, 30.0], "elements": "O O Si O Si O Si O O O O Si O Si O O Si O O O O O O Si O O O O Si O O O Si Si Si O O Si O O Si O Si O O Si Si O O Si O Si Si O Si Si O O O O O O O O O O O Si O O Si Si Hf O O Hf O Hf Hf O O O O O O Hf O Hf O O O O O Hf Hf O Hf Hf O O Hf Hf O O Hf Hf Hf O O Hf O Hf O O O O O O Hf Hf O O O Hf O Hf O O O O O O O O O O O O Hf O O O Hf Hf Nb O O O O O O Nb O O O Ba O Nb Ba Nb O O O O Nb O O Nb O", "tags": "1110001100010010101011111100111101111010010011000101000010111001101101012222221122122222112122221221112112112121112222121212112111211111211211211111111111111111111111111", "positions_angstrom": [[7.207, 2.609, 10.552], [3.489, 5.669, 10.048], [0.185, 5.774, 12.031], [10.055, 2.446, 9.126], [4.059, 4.326, 6.176], [10.076, 6.903, 7.967], [2.585, 6.763, 10.83], [8.38, 1.304, 12.794], [9.13, 8.247, 6.089], [6.52, 6.773, 7.93], [8.006, 0.011, 6.021], [4.276, 9.005, 10.326], [5.602, 4.932, 6.11], [1.937, 6.441, 5.868], [1.422, 7.369, 9.871], [5.473, 0.71, 6.758], [6.677, 5.251, 12.23], [7.048, 4.171, 8.162], [7.442, 6.663, 12.382], [9.766, 10.467, 7.874], [9.385, 0.39, 10.335], [5.656, 8.245, 10.119], [3.554, 9.206, 8.862], [2.989, 0.198, 9.29], [4.799, 3.403, 9.604], [9.896, 7.109, 11.598], [3.003, 5.303, 5.33], [2.064, 6.485, 7.493], [9.094, 10.342, 13.116], [7.523, 3.942, 12.752], [2.04, 3.524, 9.641], [5.216, 5.324, 12.996], [3.913, 1.186, 6.602], [8.397, 7.703, 11.577], [6.426, 3.766, 9.676], [6.274, 6.027, 15.228], [1.803, 6.033, 12.033], [9.46, 9.825, 6.384], [6.461, 5.096, 10.617], [7.665, 1.368, 8.215], [1.809, 9.397, 6.125], [8.068, 7.799, 9.972], [6.841, 5.403, 7.107], [6.835, 9.361, 8.134], [8.304, 9.118, 12.376], [0.52, 3.244, 10.206], [6.793, 7.977, 8.989], [0.389, 10.054, 5.6], [3.007, 0.001, 5.892], [4.883, 5.452, 14.612], [3.948, 2.685, 5.883], [3.449, 4.267, 9.23], [1.074, 7.456, 8.328], [0.328, 6.162, 5.563], [9.141, 1.09, 8.89], [9.542, 6.713, 6.441], [4.045, 0.144, 10.627], [3.537, 4.511, 7.656], [3.618, 6.331, 15.112], [5.81, 1.926, 12.795], [10.42, 4.584, 10.902], [3.166, 1.264, 8.047], [1.465, 8.93, 7.688], [0.713, 2.15, 11.41], [3.452, 8.035, 11.332], [2.218, 7.992, 5.363], [0.126, 10.358, 12.473], [7.207, 2.37, 12.239], [8.254, 5.712, 6.327], [1.521, 0.194, 9.996], [6.946, 0.243, 7.264], [0.341, 0.588, 11.057], [9.867, 8.824, 24.233], [2.863, 2.327, 22.664], [8.112, 4.731, 24.66], [8.115, 0.917, 23.145], [9.861, 2.329, 22.661], [4.614, 0.917, 23.148], [4.601, 5.131, 19.379], [8.117, 3.691, 20.824], [2.863, 7.575, 22.648], [1.115, 9.969, 24.665], [4.413, 5.242, 17.33], [8.118, 9.973, 24.666], [9.865, 5.048, 22.845], [6.365, 8.826, 24.237], [6.363, 10.302, 22.856], [1.116, 6.163, 23.128], [6.388, 6.604, 19.018], [8.103, 6.489, 20.986], [4.611, 9.972, 24.67], [6.404, 9.398, 19.048], [9.87, 7.575, 22.645], [2.865, 3.58, 24.246], [6.364, 3.584, 24.241], [8.113, 2.287, 24.617], [2.809, 2.561, 20.522], [9.863, 3.581, 24.243], [9.866, 10.302, 22.849], [8.02, 8.078, 16.661], [4.558, 10.448, 19.141], [8.163, 5.163, 19.361], [4.616, 2.285, 24.621], [4.655, 1.161, 20.878], [6.357, 7.935, 20.55], [1.115, 0.916, 23.143], [9.86, 2.587, 20.559], [9.803, 9.128, 18.722], [1.115, 7.527, 24.604], [9.852, 7.827, 20.478], [1.115, 4.725, 24.661], [1.055, 5.177, 19.273], [7.712, 5.284, 17.367], [6.33, 4.01, 19.079], [6.365, 5.048, 22.84], [8.118, 7.533, 24.599], [6.36, 2.328, 22.661], [2.866, 5.045, 22.847], [2.852, 7.902, 20.525], [8.115, 6.166, 23.126], [9.867, 6.444, 19.046], [4.616, 4.73, 24.662], [8.182, 9.032, 20.652], [2.864, 8.824, 24.236], [1.094, 1.182, 21.003], [3.291, 7.232, 16.955], [1.11, 2.282, 24.618], [4.541, 3.67, 20.804], [2.816, 3.988, 18.912], [2.904, 0.685, 14.554], [6.367, 7.578, 22.647], [1.064, 8.988, 20.664], [1.109, 3.726, 20.759], [4.635, 6.461, 20.982], [8.049, 1.15, 20.956], [1.142, 6.435, 20.942], [4.618, 7.532, 24.599], [2.653, 2.356, 16.683], [6.355, 2.565, 20.548], [2.865, 10.3, 22.852], [5.117, 7.872, 17.103], [4.426, 0.294, 17.107], [4.615, 6.164, 23.126], [1.05, 10.449, 19.228], [6.716, 6.838, 16.921], [8.346, 0.089, 17.274], [4.514, 3.902, 15.098], [2.745, 1.165, 19.074], [4.577, 8.982, 20.687], [1.611, 5.57, 17.087], [1.762, 4.295, 14.955], [9.672, 9.272, 16.485], [2.844, 9.188, 18.818], [9.822, 1.152, 19.153], [9.301, 10.025, 14.714], [3.472, 2.46, 12.887], [9.857, 3.964, 18.981], [2.767, 0.189, 16.243], [7.143, 2.82, 16.594], [0.295, 5.564, 15.428], [2.67, 8.823, 16.001], [0.794, 10.37, 17.01], [9.624, 4.456, 16.006], [10.286, 5.504, 13.558], [8.069, 10.481, 19.196], [2.912, 6.591, 19.003], [10.446, 7.572, 15.956], [2.963, 4.089, 16.424], [6.548, 1.354, 18.896]]}, "structure_after_r2SCAN": {"cell_angstrom": [10.5, 10.5, 30.0], "elements": "O O Si O Si O Si O O O O Si O Si O O Si O O O O O O Si O O O O Si O O O Si Si Si O O Si O O Si O Si O O Si Si O O Si O Si Si O Si Si O O O O O O O O O O O Si O O Si Si Hf O O Hf O Hf Hf O O O O O O Hf O Hf O O O O O Hf Hf O Hf Hf O O Hf Hf O O Hf Hf Hf O O Hf O Hf O O O O O O Hf Hf O O O Hf O Hf O O O O O O O O O O O O Hf O O O Hf Hf Nb O O O O O O Nb O O O Ba O Nb Ba Nb O O O O Nb O O Nb O", "tags": "1110001100010010101011111100111101111010010011000101000010111001101101012222221122122222112122221221112112112121112222121212112111211111211211211111111111111111111111111", "positions_angstrom": [[7.206, 2.56, 10.516], [3.482, 5.684, 10.025], [0.161, 5.73, 11.931], [10.055, 2.446, 9.126], [4.059, 4.326, 6.176], [10.076, 6.903, 7.967], [2.576, 6.762, 10.832], [8.417, 1.265, 12.755], [9.13, 8.247, 6.089], [6.52, 6.773, 7.93], [8.006, 0.011, 6.021], [4.279, 8.993, 10.324], [5.602, 4.932, 6.11], [1.937, 6.441, 5.868], [1.421, 7.38, 9.867], [5.473, 0.71, 6.758], [6.676, 5.196, 12.168], [7.048, 4.171, 8.162], [7.408, 6.625, 12.359], [9.766, 10.467, 7.874], [9.385, 0.38, 10.316], [5.663, 8.246, 10.123], [3.572, 9.192, 8.846], [2.997, 0.179, 9.272], [4.817, 3.409, 9.608], [9.876, 7.086, 11.586], [3.003, 5.303, 5.33], [2.064, 6.485, 7.493], [9.092, 10.271, 13.019], [7.508, 3.883, 12.709], [2.082, 3.487, 9.637], [5.137, 5.166, 12.745], [3.913, 1.186, 6.602], [8.367, 7.654, 11.541], [6.45, 3.742, 9.657], [6.19, 5.774, 14.936], [1.77, 6.014, 12.003], [9.46, 9.825, 6.384], [6.564, 5.084, 10.546], [7.665, 1.368, 8.215], [1.809, 9.397, 6.125], [8.074, 7.742, 9.933], [6.841, 5.403, 7.107], [6.835, 9.361, 8.134], [8.256, 9.104, 12.246], [0.549, 3.226, 10.172], [6.793, 7.977, 8.989], [0.389, 10.054, 5.6], [3.007, 0.001, 5.892], [4.776, 5.219, 14.359], [3.948, 2.685, 5.883], [3.469, 4.27, 9.235], [1.074, 7.456, 8.328], [0.328, 6.162, 5.563], [9.141, 1.09, 8.89], [9.542, 6.713, 6.441], [4.054, 0.138, 10.603], [3.537, 4.511, 7.656], [3.512, 6.094, 14.819], [5.855, 1.816, 12.77], [10.431, 4.596, 10.754], [3.166, 1.264, 8.047], [1.465, 8.93, 7.688], [0.713, 2.136, 11.383], [3.444, 8.034, 11.325], [2.218, 7.992, 5.363], [0.136, 10.291, 12.403], [7.223, 2.307, 12.2], [8.254, 5.712, 6.327], [1.533, 0.187, 9.967], [6.946, 0.243, 7.264], [0.348, 0.572, 11.026], [9.843, 8.525, 23.854], [2.839, 2.028, 22.285], [8.088, 4.432, 24.28], [8.092, 0.618, 22.765], [9.837, 2.03, 22.282], [4.59, 0.618, 22.768], [4.601, 4.826, 19.017], [8.098, 3.379, 20.446], [2.839, 7.275, 22.269], [1.091, 9.67, 24.286], [4.373, 4.963, 16.986], [8.094, 9.674, 24.286], [9.841, 4.748, 22.466], [6.342, 8.526, 23.858], [6.34, 10.002, 22.476], [1.092, 5.863, 22.748], [6.349, 6.282, 18.667], [8.08, 6.186, 20.601], [4.588, 9.673, 24.291], [6.388, 9.058, 18.671], [9.846, 7.276, 22.266], [2.841, 3.281, 23.867], [6.34, 3.284, 23.862], [8.089, 1.988, 24.238], [2.809, 2.216, 20.133], [9.839, 3.282, 23.864], [9.842, 10.002, 22.47], [7.944, 7.838, 16.34], [4.558, 10.107, 18.743], [8.156, 4.842, 18.992], [4.592, 1.986, 24.242], [4.632, 0.855, 20.487], [6.341, 7.632, 20.186], [1.091, 0.617, 22.764], [9.857, 2.278, 20.193], [9.807, 8.783, 18.334], [1.091, 7.227, 24.224], [9.84, 7.51, 20.117], [1.091, 4.426, 24.282], [1.045, 4.862, 18.946], [7.719, 5.045, 17.002], [6.32, 3.693, 18.693], [6.341, 4.749, 22.46], [8.094, 7.233, 24.22], [6.336, 2.028, 22.282], [2.843, 4.746, 22.468], [2.832, 7.588, 20.167], [8.092, 5.866, 22.746], [9.866, 6.116, 18.695], [4.592, 4.43, 24.282], [8.179, 8.728, 20.269], [2.84, 8.524, 23.856], [1.103, 0.881, 20.623], [3.212, 6.974, 16.666], [1.086, 1.983, 24.239], [4.509, 3.37, 20.424], [2.805, 3.624, 18.474], [2.89, 0.3, 14.162], [6.343, 7.279, 22.268], [1.045, 8.678, 20.29], [1.127, 3.412, 20.392], [4.622, 6.159, 20.612], [8.013, 0.853, 20.579], [1.113, 6.134, 20.591], [4.594, 7.232, 24.22], [2.643, 2.013, 16.268], [6.327, 2.263, 20.172], [2.841, 10.0, 22.473], [5.036, 7.573, 16.811], [4.416, -0.059, 16.717], [4.591, 5.865, 22.747], [1.044, 10.134, 18.858], [6.668, 6.581, 16.61], [8.317, -0.156, 16.977], [4.426, 3.663, 14.802], [2.741, 0.814, 18.681], [4.552, 8.675, 20.306], [1.535, 5.243, 16.813], [1.703, 4.009, 14.686], [9.683, 8.929, 16.254], [2.828, 8.81, 18.415], [9.817, 0.807, 18.834], [9.296, 9.835, 14.561], [3.463, 2.238, 12.739], [9.849, 3.638, 18.625], [2.748, -0.142, 15.865], [7.235, 2.496, 16.165], [0.214, 5.166, 15.215], [2.574, 8.505, 15.644], [0.798, 10.089, 16.69], [9.604, 3.947, 15.72], [10.177, 5.262, 13.373], [8.022, 10.2, 18.844], [2.872, 6.228, 18.692], [10.398, 7.252, 15.724], [2.914, 3.771, 16.188], [6.503, 1.029, 18.537]]}, "run_times": ["melt and quench of 2 cells with the learned potential PET-MAD, 64 runs (169 atoms): 2,236 to 5,344 s each on 4 vCPUs (AMD EPYC, Intel Xeon).", "r²SCAN relaxation, 127 runs (169 atoms): 127 to 1,087 s each on 16 vCPUs (AMD EPYC, Intel Xeon).", "HSE06 single point, 4 runs (169 atoms): 777 to 958 s each on 16 vCPUs (Intel Xeon)."]}